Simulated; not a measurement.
{"formula": "Ba3ScB9O18", "space_group": "P6_3/m", "property": "dielectric response", "method": {"name": "r²SCAN perturbation theory, at 0 K", "program": "dft", "known_error": "In our tests against measurements, in r²SCAN, electronic permittivities under 5, in transition metals' compounds, were typically 10% off (4 crystals)."}, "notes": ["The indices and the reflectance, at normal incidence, hold well below the gap and above the vibrations, and the polarisability is by Clausius and Mossotti's relation. A single permittivity is a mean over directions, and the single index and the reflectance follow from the mean electronic permittivity. The principal indices are listed lowest first, and the birefringence is their spread.", "Tensors have x along a and y in the plane of a and b, and a Born tensor is that of the atom at its site's listed position, with a row for each direction of the field. An element's sites are numbered in the structure's order.", "The listed frequencies are harmonic, at Γ and transverse, with each degenerate set given once, and a negative one is imaginary. Stability away from Γ wasn't calculated.", "The remaining notes are on the crystal's structure and ground state.", "The gap in r²SCAN is typically 20 to 30% too narrow, by our tests."], "structure": {"cell": {"a": 7.165, "c": 16.418}, "sites": [["Ba", "2a", 0, 0, 0.25], ["Ba", "4f", "1/3", "2/3", 0.1268], ["Sc", "2b", 0, 0, 0], ["B", "6h", 0.4947, 0.115, 0.25], ["B", "12i", 0.1691, 0.4447, 0.5787], ["O", "6h", 0.0844, 0.4163, 0.25], ["O", "6h", 0.4564, 0.2894, 0.25], ["O", "12i", 0.012, 0.2413, 0.5781], ["O", "12i", 0.1199, 0.6116, 0.5785]], "relaxed_in": "r²SCAN", "starting_structure": "a calculated one from the Materials Project"}, "values": {"static_permittivity": null, "electronic_permittivity": 2.92, "ionic_permittivity": null, "refractive_index": 1.71, "principal_refractive_indices": [1.633, 1.744, 1.744], "birefringence": 0.111, "reflectance_below_the_gap": 0.068, "electronic_polarisability_Å3_per_formula_unit": 34.0, "static_permittivity_tensor": null, "electronic_permittivity_tensor": [[3.04, 0, 0], [0, 3.04, 0], [0, 0, 2.67]], "born_charges_e": [{"site": "Ba1", "mean": 2.73, "tensor": [[2.91, 0, 0], [0, 2.91, 0], [0, 0, 2.35]]}, {"site": "Ba2", "mean": 2.74, "tensor": [[2.77, 0.05, 0], [-0.05, 2.77, 0], [0, 0, 2.68]]}, {"site": "Sc", "mean": 3.94, "tensor": [[4.02, 0.43, 0], [-0.43, 4.02, 0], [0, 0, 3.76]]}, {"site": "B1", "mean": 2.14, "tensor": [[2.39, 0.29, 0], [0.39, 2.98, 0], [0, 0, 1.06]]}, {"site": "B2", "mean": 2.19, "tensor": [[2.43, 0.14, 0.01], [0.36, 3.17, 0.08], [0.09, 0.28, 0.97]]}, {"site": "O1", "mean": -1.84, "tensor": [[-2.39, -0.28, 0], [-0.26, -1.7, 0], [0, 0, -1.43]]}, {"site": "O2", "mean": -1.67, "tensor": [[-1.44, 0.17, 0], [0.09, -2.65, 0], [0, 0, -0.93]]}, {"site": "O3", "mean": -1.88, "tensor": [[-1.49, -0.07, 0.2], [-0.03, -2.76, -0.43], [0.19, -0.47, -1.4]]}, {"site": "O4", "mean": -1.65, "tensor": [[-1.49, 0.3, 0.01], [0.19, -2.63, 0.02], [0.01, 0.03, -0.83]]}], "infrared_active_frequencies_cm-1": [-36, 81, 97, 109, 138, 165, 172, 184, 188, 224, 278, 296, 369, 403, 410, 487, 508, 595, 661, 681, 683, 759, 785, 964, 978, 1115, 1216, 1259, 1403, 1431, 1510], "permittivity_that_each_adds": null, "other_optical_frequencies_cm-1": [35, 42, 47, 70, 70, 91, 93, 97, 114, 122, 123, 125, 134, 148, 165, 166, 166, 176, 184, 184, 187, 188, 193, 202, 206, 212, 227, 227, 229, 239, 246, 255, 296, 298, 343, 344, 399, 405, 406, 410, 412, 487, 504, 505, 508, 593, 594, 596, 612, 612, 640, 640, 660, 660, 664, 670, 671, 683, 698, 698, 735, 742, 752, 763, 784, 785, 785, 786, 787, 966, 970, 972, 979, 1115, 1115, 1115, 1125, 1125, 1227, 1230, 1250, 1269, 1399, 1400, 1405, 1430, 1503, 1525, 1540, 1544, 1552], "highest_polar_longitudinal_frequency_cm-1": 1529}, "ground_state": {"method": "r²SCAN", "program": "dft", "energy_above_hull_meV_per_atom": 1, "magnetic_order": "none"}, "notes_on_the_results": {"notes": ["The static permittivity is too unsure to count as a result. A vibration at Γ is imaginary, at 36i cm⁻¹, so in r²SCAN the crystal would distort, unless zero-point motion or heat holds it. The ions' response holds only at a minimum. Moving the atoms along the vibration at 36i cm⁻¹ would lower the space group to P6_3. From the electrons and the real vibrations alone, the static permittivity would be 8.53 in the plane of a and b and 6.38 along c, with a mean of 7.81. That leaves out a polar vibration that came out imaginary or at zero, so a real crystal's value may be far higher for a field along that vibration's dipole.", "The lowest optical vibration's kinetic energy is 83% Ba and 14% O, and the highest one's 74% B and 26% O.", "By site, the lowest vibration's kinetic energy is 80% Ba1.", "The structure's symmetry forbids piezoelectricity."]}, "run_times": {"this_property": ["r²SCAN DFPT Γ-point phonons, permittivity and Born charges with their ground state (62 atoms, 32 k-points, further k-points of its own for the field's response): 5.8 min on 16 vCPUs (AMD EPYC)."]}}